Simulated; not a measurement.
{"formula": "BaCdSbI", "space_group": "R-3m", "property": "relaxed structure and formation energy", "method": {"name": "r²SCAN+rVV10", "program": "dft", "known_error": "On layered crystals in our tests, it missed measured formation enthalpies by 0.08 eV per atom and volumes by 1.9% on average. Its competing phases and elements may have used any of our builds. Put on one zero, their energies agreed within 0.13 meV per atom in nine of ten, but about one magnetic run in fifty ended in another state."}, "notes": ["A learned potential took the relaxation's first steps, and DFT finished it. No distortion of lower symmetry was looked for, except any that an order of spins or orbitals brings, so the crystal may be unstable against one.", "The values with spin–orbit coupling rest on a further run, with no atom moved. All the others leave it out.", "The hull is built from a list of measured and predicted phases of these elements, in the same method. Most of those were relaxed by a learned potential and then loosely by DFT, which in a few left the potential's cell as it was.", "The formation energy is relative to bcc Ba, hcp Cd, rhombohedral Sb and solid I₂.", "Our list of phases has no other structure of this formula, so none was compared.", "Its two gaps alone don't show whether spin–orbit coupling has inverted the bands.", "With spin–orbit coupling a gap in r²SCAN+rVV10 is usually too narrow, unless the bands are inverted, so it needn't be nearer the real one than the gap without."], "caution": "Some of these results are doubtful; see the notes after them.", "values": {"formation_energy_eV_per_atom": -1.161, "energy_above_hull_meV_per_atom": 51, "cohesive_energy_eV_per_atom": 3.11, "band_gap_eV": 0.45, "gap_is_direct": true, "least_direct_gap_eV": 0.45, "density_g_per_cm3": 5.36, "volume_Å3_per_atom": 38.64, "magnetic_order": "none", "formation_energy_with_spin_orbit_eV_per_atom": -1.155, "band_gap_with_spin_orbit_eV": 0.26, "least_direct_gap_with_spin_orbit_eV": 0.26, "dimensions_of_bonding": 2, "is_polar": false, "nearest_neighbours_Å": {"Cd–Sb": 2.92, "Ba–I": 3.4}, "neighbours": {"Ba": "3 I at 3.40 Å and 3 Sb at 3.51 Å", "Cd": "4 Sb (3 at 2.92 and 1 at 2.97 Å) and 3 Cd at 3.52 Å", "Sb": "4 Cd (3 at 2.92 and 1 at 2.97 Å) and 3 Ba at 3.51 Å", "I": "3 Ba at 3.40 Å [IBa₃ trigonal pyramid]"}, "lowest_mixture_of_other_formulas": [{"formula": "BaCd2Sb2", "space_group": "P-3m1", "share_of_atoms": 0.625, "formation_energy_eV_per_atom": -0.682, "structure_is_from": "the Materials Project"}, {"formula": "BaI2", "space_group": "Pnma", "share_of_atoms": 0.375, "formation_energy_eV_per_atom": -2.096, "structure_is_from": "the Materials Project"}], "energy_above_that_mixture_meV_per_atom": 51}, "structure": {"cell": {"a": 4.847, "c": 45.578}, "sites": [["Ba", "6c", 0, 0, 0.0883], ["Cd", "6c", 0, 0, 0.3099], ["Sb", "6c", 0, 0, 0.375], ["I", "6c", 0, 0, 0.2025]], "relaxed_in": "r²SCAN+rVV10", "before_relaxation": {"source": "a calculated one from the Alexandria database", "space_group": "R-3m", "cell": {"a": 4.93, "c": 47.601}, "sites": [["Ba", "6c", 0, 0, 0.0855], ["Cd", "6c", 0, 0, 0.3105], ["Sb", "6c", 0, 0, 0.3736], ["I", "6c", 0, 0, 0.2072]]}}, "notes_on_the_results": {"notes": ["With a gap as narrow as this crystal's, r²SCAN+rVV10 can put the wrong valley lowest, as it does in Ge.", "Through its 3 I, Ba shares corners with 6 Ba (Ba–I–Ba 91°). That count leaves out Cd and Sb.", "The strongest bonds, judged by their lengths, form layers, and the shortest contact between those is I–I at 4.30 Å.", "No moments survive from a start with parallel spins.", "The band gap is direct, at Γ. The conduction bands are as low at the zone-boundary point k = (0, 0, 1.5), to within 0.01 eV. Here k is in the reciprocal axes of the conventional cell.", "In r²SCAN+rVV10, a gap as narrow as this crystal's is often half the real one, or less."]}, "run_times": {"relaxation_and_ground_state": ["The learned potential PET-MAD, first guess at the structure, which DFT may not use (8 atoms): 12 s on 4 vCPUs (AMD EPYC).", "r²SCAN+rVV10 single point, 3 runs (8 atoms): from 15 s (49 k-points) to 23 s (49 k-points, spin-polarised) on 4 vCPUs (Intel Xeon), summing to 55 s.", "r²SCAN+rVV10 relaxation, 2 runs (8 atoms): 4 s (128 k-points, 3 steps) and 14 s (100 k-points, 7 steps) on 16 vCPUs.", "r²SCAN+rVV10 single point with band energies (8 atoms, 100 k-points, bands at 59 k-points): 8 s on 16 vCPUs (AMD EPYC).", "r²SCAN+rVV10 single point with band energies (8 atoms, 100 k-points, bands at 13 k-points): 17 s on 4 vCPUs (Intel Xeon).", "r²SCAN+rVV10+SOC single point with band energies, 2 runs (8 atoms, 49 k-points): 14 s (bands at 6 k-points) and 19 s (with a search for the band edges over many further k-points) on 16 vCPUs (Intel Xeon).", "Together these used 21 vCPU-minutes."]}}